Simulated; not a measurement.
{"formula": "Ti2Mo3Si4", "space_group": "P2_1/c", "property": "electric field gradients and quadrupole couplings", "method": {"name": "r²SCAN", "program": "dft", "known_error": "In our tests on 74 crystals, 83 quadrupole couplings of various elements lay typically 10% from the measured ones, and within 25% four times in five, though small ones can be far off."}, "notes": ["The gradients are for atoms at rest. Vzz is the tensor's principal value of largest size. A coupling is the size of eQVzz/h, for the isotope's tabulated quadrupole moment Q (Stone, IAEA, INDC(NDS)-0833, 2021). A site's number counts its element's sites in the structure's order."], "caution": "Some of these results are doubtful; see the notes after them.", "values": {"sites": {"Ti": {"Vzz_1e21_V_per_m2": 0.86, "asymmetry": 0.32, "Vzz_axis": "at 89° to its shortest bond (to Si)", "isotope": "49Ti", "quadrupole_coupling_size_MHz": 5.11, "highest_NQR_line_MHz": 1.08}, "Mo1": {"Vzz_1e21_V_per_m2": 4.96, "asymmetry": 0.09, "isotope": "95Mo", "quadrupole_coupling_size_MHz": 2.64, "highest_NQR_line_MHz": 0.79}, "Mo2": {"Vzz_1e21_V_per_m2": 4.74, "asymmetry": 0.92, "isotope": "95Mo", "quadrupole_coupling_size_MHz": 2.52, "highest_NQR_line_MHz": 0.675}, "Si1": {"Vzz_1e21_V_per_m2": -2.27, "asymmetry": 0.84}, "Si2": {"Vzz_1e21_V_per_m2": -3.76, "asymmetry": 0.2}}}, "structure": {"cell": {"a": 6.562, "b": 6.632, "c": 6.419, "beta": 109.15}, "sites": [["Ti", "4e", 0.3078, 0.1682, 0.4365], ["Mo", "2a", 0, 0, 0], ["Mo", "4e", 0.2565, 0.6681, 0.2516], ["Si", "4e", 0.0086, 0.1318, 0.632], ["Si", "4e", 0.4192, 0.5365, 0.6452]], "relaxed_in": "r²SCAN", "starting_structure": "a calculated one from the Alexandria database"}, "ground_state": {"method": "r²SCAN", "program": "dft", "energy_above_hull_meV_per_atom": 40, "magnetic_order": "none"}, "notes_on_the_results": {"notes": ["At Mo1, Mo2, Si1 and Si2, a coarser mesh of k-points may change the gradient by up to a quarter, or by 0.04 × 10²¹ V/m² where it is small.", "Where the asymmetry is near 1, Vzz's sign and axis say little.", "The remaining notes are on the crystal's structure and ground state.", "Another structure of this formula, one built by analogy with a form of Lu₂Mo₃Si₄, in space group Pnma, lies 29 meV per atom below the crystal."]}, "run_times": {"this_property": ["r²SCAN single point with electric field gradients, 2 runs (18 atoms): 22 s (352 k-points) and 47 s (700 k-points) on 16 vCPUs (Intel Xeon)."]}}